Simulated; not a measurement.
{"formula": "Fe4O5", "space_group": "Cmcm", "property": "a calculation that gave no result", "of": {"calculation": "the vibrations' shifts with pressure"}, "method": {"name": "the vibrations' shifts with pressure, for the crystal as relaxed in r²SCAN+U (U = 2.5 eV on Fe)", "program": "dft"}, "notes": ["The remaining notes are on the crystal's structure and ground state.", "In our tests on oxides, the gap in r²SCAN with a U missed measured ones by 0.5 eV on average, and was about as often too wide as too narrow.", "r²SCAN+U can choose the wrong magnetic order, or give one to a crystal that really has none."], "caution": "The crystal's structure or ground state is in some doubt; see the notes after the results.", "structure": {"cell": {"a": 2.885, "b": 9.946, "c": 12.593}, "sites": [["Fe", "4a", 0, 0, 0], ["Fe", "4c", 0, 0.4944, 0.25], ["Fe", "8f", 0, 0.2625, 0.6156], ["O", "4c", 0, 0.8458, 0.25], ["O", "8f", 0, 0.0793, 0.1484], ["O", "8f", 0, 0.3654, 0.0358]], "relaxed_in": "r²SCAN+U (U = 2.5 eV on Fe)", "starting_structure": "a measured one from the Crystallography Open Database"}, "ground_state": {"method": "r²SCAN+U", "program": "dft", "energy_above_hull_meV_per_atom": 68, "magnetic_order": "antiferromagnetic", "kind_of_order_is_decided_in_this_method": false}, "notes_on_the_results": {"notes": ["It was stopped before it finished.", "The remaining notes are on the crystal's structure and ground state.", "An atom of Fe has a shortest bond of 2.03 Å, against 2.20 in the starting structure.", "The lowest calculated mixture of competing phases rests on the fitted energy of Fe, with which that metal's compounds are usually off by 0.1 eV for each of its atoms, and seldom by over 0.3. Alloys and other metal-rich compounds of Fe are left out in r²SCAN+U, and one of them might lower the mixture.", "The magnetic order is undecided, since the lowest states are too close to rank with confidence.", "In its magnetic order, a distortion shifts atoms by up to 0.03 Å, which is averaged out in the structure that is given."]}, "run_times": {"this_calculation": ["r²SCAN+U relaxation in a fixed cell, 7 runs (36 atoms, 126 k-points, spin-polarised): from 39 s (1 step) to 2.6 min (7 steps) on 16 vCPUs (AMD EPYC), summing to 13 min.", "r²SCAN+U finite-difference Γ-point phonons with their ground state (36 atoms, 72 k-points, spin-polarised): 2.8 h on 16 vCPUs (AMD EPYC).", "r²SCAN+U finite-difference Γ-point phonons with their ground state, unfinished (36 atoms, 270 k-points, spin-polarised): 14 h on 16 vCPUs (AMD EPYC).", "Together these used 265 vCPU-hours."]}}